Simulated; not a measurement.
{"formula": "Y3MgIn4Te8", "space_group": "R-3m", "property": "relaxed structure and formation energy", "method": {"name": "r²SCAN+rVV10", "program": "dft"}, "notes": ["A learned potential took the relaxation's first steps, and DFT finished it. No distortion of lower symmetry was looked for, except any that an order of spins or orbitals brings, so the crystal may be unstable against one.", "The values with spin–orbit coupling rest on a further run, with no atom moved. All the others leave it out.", "The hull is built from a list of measured and predicted phases of these elements, in the same method. Most of those were relaxed by a learned potential and then loosely by DFT, which in a few left the potential's cell as it was.", "In our tests the cohesive energies of 22 transition metals missed by 0.4 eV per atom on average, and a compound carries its elements' errors in proportion.", "The states at the Fermi level are averaged over about 0.1 eV.", "A label such as In1 counts that element's sites, in the structure's order.", "Our list of phases has no other structure of this formula, so none was compared."], "structure": {"cell": {"a": 8.713, "c": 23.254}, "sites": [["Y", "9d", 0.5, 0, 0.5], ["Mg", "3b", 0, 0, 0.5], ["In", "3a", 0, 0, 0], ["In", "9e", 0.5, 0, 0], ["Te", "6c", 0, 0, 0.2433], ["Te", "18h", 0.1642, 0.8358, 0.5746]], "relaxed_in": "r²SCAN+rVV10", "before_relaxation": {"source": "a calculated one from the Alexandria database", "space_group": "R-3m", "cell": {"a": 8.805, "c": 23.559}, "sites": [["Y", "9d", 0.5, 0, 0.5], ["Mg", "3b", 0, 0, 0.5], ["In", "3a", 0, 0, 0], ["In", "9e", 0.5, 0, 0], ["Te", "6c", 0, 0, 0.242], ["Te", "18h", 0.1643, 0.8357, 0.5736]]}}, "values": {"formation_energy_eV_per_atom": -1.003, "energy_above_hull_meV_per_atom": 53, "cohesive_energy_eV_per_atom": 3.84, "band_gap_eV": 0.0, "states_at_fermi_level_per_eV_per_atom": 0.21, "unenhanced_sommerfeld_coefficient_mJ_per_K2_per_mol_of_atoms": 0.5, "density_g_per_cm3": 5.77, "volume_Å3_per_atom": 31.85, "magnetic_order": "none", "formation_energy_with_spin_orbit_eV_per_atom": -0.995, "band_gap_with_spin_orbit_eV": 0.0, "states_at_fermi_level_with_spin_orbit_per_eV_per_atom": 0.21, "dimensions_of_bonding": 3, "is_polar": false, "nearest_neighbours_Å": {"Mg–Te": 3.03, "Y–Te": 3.07, "In–Te": 3.27}, "neighbours": {"Y": "6 Te (4 at 3.07 and 2 at 3.08 Å) [YTe₆ octahedron]", "Mg": "6 Te at 3.03 Å [MgTe₆ octahedron]", "In1": "6 Te at 3.33 Å [InTe₆ octahedron, angles 83 to 97°]", "In2": "6 Te (2 at 3.27 and 4 at 3.29 Å) [InTe₆ octahedron, angles 81 to 99°]", "Te1": "3 Y at 3.08 Å and 3 In at 3.27 Å", "Te2": "1 Mg at 3.03 Å, 2 Y at 3.07 Å and 3 In (2 at 3.29 and 1 at 3.33 Å)"}, "lowest_mixture_of_other_formulas": [{"formula": "Y2Te3", "space_group": "Fddd", "share_of_atoms": 0.469, "formation_energy_eV_per_atom": -1.685, "structure_is_from": "the Materials Project"}, {"formula": "In4Te3", "space_group": "Pnnm", "share_of_atoms": 0.365, "formation_energy_eV_per_atom": -0.377, "structure_is_from": "the Materials Project"}, {"formula": "MgTe", "space_group": "P6_3mc", "share_of_atoms": 0.125, "formation_energy_eV_per_atom": -1.029, "structure_is_from": "the Materials Project"}, {"formula": "In", "share_of_atoms": 0.042}], "energy_above_that_mixture_meV_per_atom": 53}, "notes_on_the_results": {"notes": ["Through its 6 Te, Y shares edges with 4 Y, 2 Mg and 6 In, and corners with 6 In. Through its 6 Te, Mg shares edges with 6 Y and 6 In, and corners with 6 In. Through its 6 Te, In1 shares edges with 6 Y and 6 In, and corners with 6 Mg. Through its 6 Te, In2 shares edges with 4 Y, 2 Mg and 6 In, and corners with 6 Y.", "The formation energy is relative to hcp Y (ferromagnetic in r²SCAN+rVV10, unlike the real metal; the moments lower that metal by about 40 meV per Y atom), hcp Mg, fcc In and trigonal Te.", "No lower state came from starting with parallel spins."], "on_the_method": {"known_error": "On compounds with a large volume per atom in our tests, it missed measured formation enthalpies by 0.06 eV per atom and volumes by 1.7% on average. Its competing phases and elements may have used any of our builds. Put on one zero, their energies agreed within 0.13 meV per atom in nine of ten, but about one magnetic run in fifty ended in another state."}}, "run_times": {"relaxation_and_ground_state": ["The learned potential PET-MAD, first guess at the structure, which DFT may not use (16 atoms): 10 s on 4 vCPUs (Intel Xeon).", "r²SCAN+rVV10 single point, 2 runs (16 atoms): 24 s (25 k-points, spin-polarised) and 27 s (4×4×4 k-mesh, light settings) on 4 vCPUs (Intel Xeon).", "r²SCAN+rVV10 single point, 2 runs (16 atoms, 4×4×4 k-mesh, spin-polarised, light settings): 8 to 14 s each on 16 vCPUs (Intel Xeon).", "r²SCAN+rVV10 relaxation, 2 runs (16 atoms): 18 s (108 k-points, 5 steps) and 47 s (448 k-points, 3 steps) on 16 vCPUs (Intel Xeon).", "r²SCAN+rVV10 single point with band energies (16 atoms, 108 k-points, bands at 60 k-points): 18 s on 16 vCPUs (Intel Xeon).", "r²SCAN+rVV10 single point with density of states (16 atoms, 50 k-points, 400-point k-mesh for the density of states): 25 s on 16 vCPUs (Intel Xeon).", "r²SCAN+rVV10+SOC single point with density of states (16 atoms, 50 k-points, 400-point k-mesh for the density of states): 37 s on 16 vCPUs (Intel Xeon).", "Together these used 49 vCPU-minutes."]}}